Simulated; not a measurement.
{"material": "amorphous Ga₃₉In₃₉Zn₂₂ oxide", "nominal_atomic_percent": {"Ga": 16.32, "In": 16.32, "O": 58.16, "Zn": 9.21}, "how_its_cells_were_made": "The learned potential PET-MAD-S 1.6 cooled 6 melts of about 98 atoms (starting temperature 3200 to 3900 K) at 73 to 210 K/ps, with its pressure corrected to DFT's, to 45% of their starting temperature, and then to 300 K in a few ps. VASP, in r²SCAN+rVV10 without spin, then relaxed each glass's atoms and volume at 0 K. Springs kept the hot anions from pairing. So fast a quench leaves more disorder than a real glass has, and the composition may really crystallise or unmix.", "cell": "Number 4 of 6. One cell's values scatter about the glass's.", "atoms_in_the_cell": {"Ga": 16, "In": 16, "O": 57, "Zn": 9}, "structure": {"method": "A learned potential's quench, last relaxed in r²SCAN+rVV10 by our DFT code.", "cubic_cell_side_angstrom": 10.831, "positions_angstrom": {"Ga": [[2.16, 7.87, 10.66], [6.92, 4.39, 9.31], [4.29, 10.21, 2.48], [7.55, 7.57, 1.82], [3.93, 0.87, 5.06], [5.08, 3.78, 5.53], [0.14, 1.15, 8.28], [4.56, 2.79, 2.44], [0.36, 3.21, 5.82], [3.94, 5.36, 9.86], [1.87, 3.55, 0.76], [2.49, 7.99, 4.32], [8.04, 4.49, 6.13], [9.39, 9.93, 3.5], [10.28, 4.32, 9.91], [4.82, 1.92, 8.03]], "In": [[10.25, 6.37, 1.38], [9.08, 6.82, 8.37], [9.15, 10.03, 6.67], [5.17, 8.43, 10.53], [5.88, 9.89, 7.4], [4.47, 6.06, 2.26], [2.26, 3.81, 7.94], [8.24, 1.71, 4.88], [1.72, 4.76, 3.77], [1.35, 6.53, 7.3], [5.49, 0.85, 0.01], [8.21, 1.77, 9.39], [4.52, 7.04, 6.89], [9.83, 7.11, 4.64], [7.5, 4.0, 1.77], [2.47, 0.5, 10.77]], "O": [[7.2, 8.03, 0.06], [7.74, 5.22, 7.86], [5.61, 4.41, 2.65], [0.8, 2.95, 4.05], [0.82, 7.85, 1.01], [1.53, 4.73, 5.95], [4.31, 2.58, 4.32], [0.49, 4.83, 8.43], [10.72, 10.72, 2.3], [3.68, 6.77, 0.3], [3.94, 1.3, 9.53], [9.05, 8.91, 8.61], [0.09, 5.96, 3.35], [3.19, 9.4, 10.7], [2.99, 8.97, 2.79], [5.69, 5.31, 10.22], [1.2, 2.17, 7.15], [5.18, 5.59, 5.54], [5.9, 8.32, 5.86], [9.2, 0.96, 7.84], [2.26, 0.47, 4.48], [1.31, 1.83, 1.11], [10.38, 2.44, 9.69], [4.12, 3.32, 7.09], [3.82, 1.07, 1.67], [2.7, 7.78, 6.13], [6.35, 2.65, 8.8], [5.13, 8.27, 8.49], [10.28, 7.09, 6.72], [5.99, 7.44, 2.83], [2.88, 3.86, 10.05], [3.05, 4.02, 2.1], [8.27, 5.87, 1.85], [6.57, 10.72, 9.28], [9.39, 3.26, 6.0], [9.98, 0.38, 4.9], [8.46, 2.6, 2.95], [5.02, 10.6, 4.09], [0.71, 8.65, 4.31], [7.74, 10.78, 3.37], [9.55, 6.05, 10.16], [6.15, 2.25, 1.35], [7.26, 0.07, 6.16], [0.41, 10.25, 7.25], [8.55, 0.49, 0.23], [3.33, 5.81, 8.18], [8.19, 3.68, 10.48], [9.15, 8.29, 2.45], [6.81, 3.17, 5.69], [3.02, 6.36, 3.65], [5.57, 9.91, 1.17], [8.7, 8.83, 4.99], [1.36, 7.69, 9.05], [0.65, 0.05, 9.82], [0.37, 4.55, 0.72], [4.5, 0.56, 6.81], [8.13, 5.9, 5.01]], "Zn": [[6.49, 6.79, 4.65], [6.68, 9.7, 4.61], [0.99, 1.3, 3.17], [10.44, 0.97, 0.51], [7.75, 1.11, 1.91], [1.03, 9.16, 2.36], [8.04, 9.61, 10.15], [0.26, 9.2, 8.86], [0.98, 10.34, 5.46]]}}, "density": {"method": "The volume that VASP's r²SCAN+rVV10 gave after the learned potential's quench.", "known_error": "It was 4% from the measured density (root mean square) in 45 oxide glasses and dense films.", "g_per_cm3": 5.82}, "thermal_conductivity": {"method": "Calculated by the harmonic theory of Allen and Feldman, in r²SCAN+rVV10 without spin, by our plane-wave PAW DFT code. That relaxed the cell's atoms again at its volume, to 0.003 eV/Å, and found its force constants by perturbation theory, at 500 eV and Γ. They were interpolated to 4×4×4 wavevectors, with the long-ranged forces of the Born charges. A mode's diffusivity sums its couplings to the others by the heat flux, and we gave that sum's delta function a Gaussian's standard deviation of 0.99 meV, which is four spacings of the lower half of the modes. The modes have Bose–Einstein statistics, and the structure is frozen at every temperature. Anharmonicity, the long free paths of sound waves, any electrons' heat and a film's interfaces are left out.", "known_error": "It usually reads low, and it failed its check on films. For about 55 bulk oxide glasses at room temperature, it gave a median 0.8 of the measured value, and 0.65 to 1.1 for eight in ten. About a quarter of those were measured as diffusivities, which we multiplied by our own heat capacities. For 19 oxide and nitride films the median was 0.8 too, but that range was 0.5 to 1.6, and it predicted the changes between one laboratory's films no better than assuming none. In–Zn and In–Ga–Zn oxides read 0.45 to 0.75, and no oxide of Hf or Zr could be checked. Other temperatures are nearly unchecked, and the cold values can be much lower still, as Si₃N₄'s was at 100 K.", "at_300_k_w_per_m_k": 0.762, "along_x_y_and_z_at_300_k_w_per_m_k": [0.722, 0.769, 0.794], "by_temperature_w_per_m_k": {"100 K": 0.449, "150 K": 0.579, "200 K": 0.664, "250 K": 0.722, "300 K": 0.762, "400 K": 0.81, "500 K": 0.836, "600 K": 0.852}}, "dielectric_response": {"method": "Perturbation theory in r²SCAN+rVV10 by our DFT code, on a shifted 2×2×2 mesh, with the ions' part from the harmonic modes at Γ. One soft mode can dominate that part in a cell.", "known_error": "These weren't themselves checked against measurements. In 356 oxide cells both constants were a median 2% above those of a method in VASP, whose static constant erred by about 25% against measured oxides. That one was 1.6 to 1.8 times too high for five of nine films with much La or Zr, and only 0.4 to 0.6 of the four highest measured constants, those of Nb₂O₅, SrTa₂O₆, LaLuO₃ and a bismuth borate.", "electronic_dielectric_constant": 4.01, "static_dielectric_constant": 12.2, "mean_born_charges_e": {"Ga": 2.88, "In": 3.2, "O": -2.04, "Zn": 2.11}}, "notes_on_the_results": {"remarks": ["1 of the 6 melts showed Bragg peaks at first, and ended amorphous only when cooled again, faster."]}, "run_times": ["r²SCAN+rVV10 relaxation, perturbation theory with a field and Allen–Feldman sums in our DFT code (98 atoms): 651 s on 16 vCPUs (AMD EPYC)."]}